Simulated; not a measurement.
{"formula": "Ba6Al4(B6O13)(B6O14)(BO3)2", "space_group": "P-1", "property": "the gap and the moments in a hybrid functional", "method": {"name": "a hybrid functional, starting from the crystal as relaxed in r²SCAN", "program": "dft", "settings": {"hybrid": "r2SCAN0"}, "run_in": "r²SCAN0", "as_run": ["The DFT code calculated the crystal as relaxed in r²SCAN, with no atom moved, in r²SCAN0, which has 25% exact exchange at every range, with the rest of exchange and correlation from r²SCAN."], "in_general": "Bands and any moments are made self-consistent in the hybrid from the ground state's magnetic order, with atoms held and without spin–orbit coupling. The less a crystal screens, the more exact exchange it needs. In our tests against 125 nonmagnetic solids' measured gaps, HSE06 was mostly nearer where PBE0 gave under 5 eV, which averaged 0.5 too wide. PBE0 was nearer above. Beyond 6.5 eV both fell short. The DFT code gives the levels and the moments, and our own scripts find the band edges among them."}, "notes": ["The DFT code calculated the crystal as relaxed in r²SCAN, with no atom moved, in r²SCAN0, which has 25% exact exchange at every range, with the rest of exchange and correlation from r²SCAN."], "values": {"band_gap_by_r²SCAN0_in_eV": 7.31}, "structure": {"cell": {"a": 7.025, "b": 13.926, "c": 14.756, "alpha": 86.63, "beta": 89.01, "gamma": 83.52}, "sites": [["Ba", "2i", 0.0434, 0.1458, 0.243], ["Ba", "2i", 0.0521, 0.6397, 0.242], ["Ba", "2i", 0.2097, 0.9046, 0.4536], ["Ba", "2i", 0.2162, 0.4083, 0.4529], ["Ba", "2i", 0.4271, 0.8863, 0.1751], ["Ba", "2i", 0.438, 0.3908, 0.1716], ["Al", "2i", 0.0503, 0.5923, 0.9662], ["Al", "2i", 0.0616, 0.1788, 0.9576], ["Al", "2i", 0.281, 0.6422, 0.627], ["Al", "2i", 0.288, 0.1408, 0.6279], ["B", "2i", -0.0019, 0.6094, 0.7705], ["B", "2i", 0.0096, 0.1152, 0.7738], ["B", "2i", 0.1562, 0.6714, 0.4452], ["B", "2i", 0.16, 0.1696, 0.447], ["B", "2i", 0.2302, 0.3666, 0.9333], ["B", "2i", 0.2541, 0.862, 0.9246], ["B", "2i", 0.4139, 0.4459, 0.6482], ["B", "2i", 0.4189, 0.1178, 0.0348], ["B", "2i", 0.4252, 0.6256, 0.0351], ["B", "2i", 0.4273, 0.9446, 0.6485], ["B", "2i", 0.4288, 0.7238, 0.3392], ["B", "2i", 0.429, 0.227, 0.339], ["B", "2i", 0.4746, 0.373, 0.8033], ["B", "2i", 0.4972, 0.1267, 0.1995], ["O", "2i", 0.0463, 0.3658, 0.1408], ["O", "2i", 0.0475, 0.8447, 0.143], ["O", "2i", 0.07, 0.8566, 0.947], ["O", "2i", 0.0699, 0.5941, 0.4249], ["O", "2i", 0.0786, 0.0921, 0.4226], ["O", "2i", 0.0797, 0.303, 0.9643], ["O", "2i", 0.0938, 0.9489, 0.2615], ["O", "2i", 0.1087, 0.4495, 0.2709], ["O", "2i", 0.117, 0.4607, 0.9501], ["O", "2i", 0.1441, 0.655, 0.7269], ["O", "2i", 0.1655, 0.1519, 0.7315], ["O", "2i", 0.1634, 0.1963, 0.5356], ["O", "2i", 0.1719, 0.7016, 0.5319], ["O", "2i", 0.227, 0.729, 0.3738], ["O", "2i", 0.2337, 0.2309, 0.3798], ["O", "2i", 0.2873, 0.6253, 0.9725], ["O", "2i", 0.2947, 0.1172, 0.9662], ["O", "2i", 0.2919, 0.3504, 0.8413], ["O", "2i", 0.3101, 0.8588, 0.8356], ["O", "2i", 0.3425, 0.5225, 0.593], ["O", "2i", 0.3514, 0.0209, 0.5947], ["O", "2i", 0.3724, 0.1033, 0.1245], ["O", "2i", 0.3953, 0.5989, 0.1253], ["O", "2i", 0.3912, 0.8717, 0.9898], ["O", "2i", 0.3981, 0.3504, 0.9942], ["O", "2i", 0.4062, 0.2103, 0.2412], ["O", "2i", 0.4203, 0.707, 0.2416], ["O", "2i", 0.4436, 0.8539, 0.6162], ["O", "2i", 0.4511, 0.3569, 0.6123], ["O", "2i", 0.4465, 0.4587, 0.7379], ["O", "2i", 0.4863, 0.9581, 0.7353], ["O", "2i", 0.495, 0.8162, 0.3526], ["O", "2i", 0.4997, 0.6816, 0.6516]], "relaxed_in": "r²SCAN", "starting_structure": "a measured one from the Crystallography Open Database"}, "notes_on_the_results": {"notes": ["Band gap (r²SCAN0): 7.31 eV, direct, at Γ. r²SCAN's own gap is 5.14 eV, and direct."]}, "run_times": {"this_calculation": ["r²SCAN0 single point with band energies (114 atoms, 3 k-points, bands at 7 k-points): 2.6 min on 32 vCPUs (AMD EPYC)."]}}